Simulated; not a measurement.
{"formula": "ZnCoAl4O8", "space_group": "F-43m", "property": "band gap", "method": {"name": "HSE06, without phonons or spin–orbit coupling", "program": "dft", "known_error": "In our tests on 44 magnetic insulators of 3d metals, HSE06 missed the measured gap, mostly an edge of absorption, by 0.7 eV on average, and was usually too wide."}, "notes": ["Whether the gap is direct is judged in the zone of the magnetic cell, which is twice as large as the crystal's primitive cell and folds its bands.", "Excitations within a partly filled d shell can absorb light far below this gap.", "The remaining notes are on the crystal's structure and ground state.", "r²SCAN+U can choose the wrong magnetic order, or give one to a crystal that really has none."], "structure": {"cell": {"a": 8.093}, "sites": [["Zn", "4a", 0, 0, 0], ["Co", "4c", 0.25, 0.25, 0.25], ["Al", "16e", 0.6249, 0.6249, 0.6249], ["O", "16e", 0.3896, 0.3896, 0.3896], ["O", "16e", 0.8608, 0.8608, 0.8608]], "relaxed_in": "r²SCAN+U (U = 2.3 eV on Co)", "starting_structure": "a calculated one, made by putting other elements into a structure from the Materials Project or the Crystallography Open Database and relaxing it with the learned potential PET-OMat"}, "values": {"band_gap_eV": 4.97, "gap_type": "indirect", "least_direct_gap_eV": 5.06, "sizes_of_the_largest_moments_within_atomic_spheres_μB": {"Co": 2.51}}, "ground_state": {"method": "r²SCAN+U", "program": "dft", "energy_above_hull_meV_per_atom": 1, "band_gap_eV": 4.14, "magnetic_order": "antiferromagnetic"}, "run_times": {"this_property": ["HSE06 single point with band energies (28 atoms, 32 k-points, bands at 1 k-point, spin-polarised): 70 s on 16 vCPUs (AMD EPYC)."]}}